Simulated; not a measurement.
{"property": "core-level binding energies and their shifts (XPS)", "surface": "Ru(0001), with a quarter layer of O in hcp hollows (2×2)", "species": "SiH(NMe2)3 (tris(dimethylamino)silane), adsorbed whole. 1 of its H is bonded to 3 Ru of the surface, in a hollow with no atom of the next layer beneath it.", "structure_from": "r²SCAN+rVV10 in our DFT code relaxed it, after a search with a learned potential. It's the lowest structure found in which the adsorbate stays whole, but the search also met a lower product of a reaction. In that functional it lies at -1.88 eV from the clean slab and the free adsorbate.", "series": ["Core levels after adsorption of the dimethylaminosilanes on Ru(0001), with a quarter layer of O in hcp hollows (2×2), changing the number of amino groups", "Core levels after adsorption of SiH(NMe2)3 on metals with adsorbed O, changing the metal, with its usual cover of O", "Core levels after adsorption of SiH(NMe2)3 on the metals, nitrides and oxides that meet in selective deposition, changing the surface", "Core levels after adsorption of SiH(NMe2)3 on Ru(0001), changing how the surface is ended"], "slab": "The slab was cut from the bulk crystal, with 4 atomic layers. The lowest 2 are held at the bulk's places. Here its cell has 64 Ru, 4 O, Si, 19 H, 6 C and 3 N in all, on 1.01 nm², which makes 0.99 of the added species per nm².", "definition": "A binding energy is the energy that takes one electron out of that atom's core shell, with the other electrons relaxed and the nuclei held, as in the main line of an X-ray photoelectron spectrum (XPS). It counts from the Fermi level. For a shift from a gas, the clean face's work function is added. A shift is this line less the other, so that a positive one is a higher binding energy. Its initial-state part is the change in the depth of the shell's Kohn–Sham level without a hole, and its final-state part is the rest, which is negative where the hole is better screened. Satellites, multiplets and vibrations are left out.", "method": "Plane-wave PAW DFT in VASP 6.6.1, in r²SCAN, RPBE and PBEsol, all on that one structure, with a cutoff of 450 eV, real-space projectors, Gaussian smearing of 0.15 eV, a shifted 3×3 mesh, and the Coulomb kernel cut off across the vacuum. The PAW files are Ru, O, Si_GW, H, C and N_GW. Each energy is the difference of two self-consistent total energies, with and without the hole (ΔSCF). The hole is spherical and has no spin, and the rest of the core is frozen. The runs have no spin. The electron goes to the Fermi level. Our own classical correction, for a charge and its mirror image with the calculated dipole, takes out the repulsion of the hole's periodic images. Charges are Bader's, from critic2, and count the hole's own. They're only a rough guide to a shift, since a hole makes its atom's basin swell, and the border between two atoms of one element moves easily. So a species' gain of Bader electrons overstates what the hole draws from the slab, most of all where its atom is bonded to the surface. A bond here is a distance within about 0.4 Å of the sum of two covalent radii.", "scale": "The calculation gives only differences, so each functional is made to match one measured line of each element, which no shift depends on: Si 2p3/2 at 107.1 eV in SiH4 gas (our estimate from the 107.3 eV that Ozaki et al., 2016 give for Si 2p, which we take for the doublet's centre); N 1s at 405.52 eV in NH3 gas (as given by Jana and Herbert, 2023); C 1s at 290.84 eV in CH4 gas (as given by Wang and Chong, 2025); Ru 3d5/2 at 280 eV from the Fermi level in ruthenium (as given by the X-Ray Data Booklet).", "known_errors": "Our lab check was on faces of metals, clean and with atoms or small molecules. r²SCAN missed 19 measured shifts of the substrate's own top atoms by 0.07 eV on average, or 20% of their mean size (RPBE by 0.06 eV and PBEsol by 0.06 eV), and by 0.1 at most, and had the right sign in 15 of the 15 of 0.2 eV or more. It missed 34 binding energies by 0.20 eV on average, or 0.05% (RPBE by 0.26 eV and PBEsol by 0.27 eV), and by 0.7 at most. In a change of those from one species or surface to another it missed by 0.29 eV, or 23% of the changes' mean size. That met our own marks. It had no case like this one, with such a species on this sort of substrate, so these values' errors may be larger. On the molecules by which we chose the PAW files, r²SCAN's shifts differed on average from those of all-electron PySCF, whose whole core relaxes, by 0.18 eV for Si (7%; 6 molecules; 0.11 eV in the final-state part alone), 0.04 eV for N (1%; 8 molecules; 0.02 eV in the final-state part alone), 0.05 eV for C (1%; 10 molecules; 0.03 eV in the final-state part alone) and 0.34 eV for Ru (5%; 3 molecules; 0.07 eV in the final-state part alone). In tests on Al, Cu or Ru, a line moved by 0.02 eV on average and 0.07 at most with the holes twice as far apart, at the same coverage (6 holes, in PBEsol); by 0.01 eV on average and 0.02 at most with a finer k-mesh (6 holes, in PBEsol); by 0.04 eV on average and 0.14 at most with a cutoff of 600 eV and exact projectors (6 holes, in r²SCAN). At the top of a tall species the holes' distance moved one by 0.11 eV. No thicker slab of a metal was tested. No shift of a surface species from a free molecule was checked against measurements, and such a one also has the error of the face's vacuum level. The lines are for this coverage, and include the field of the species in the other cells. In three PBEsol tests outside metals, a quarter of the coverage moved a line by 0.14 to 0.37 eV, or 14 to 27% of the species' change to the vacuum level. A line also depends on its structure: bonds 0.02 Å shorter moved one molecule's Hf 4f by 0.22 eV.", "substrate": {"about": "Its own lines are of a hole in a supercell of 96 atoms of the bulk crystal, at the slab's calculated lattice. The scales' crystals have lattices of their own, so even a pure metal's line can differ a little from the one that sets its scale.", "binding_energy_eV": {"Ru 3d5/2": {"r²SCAN": 279.99, "RPBE": 280.0, "PBEsol": 279.99}}, "clean_face's_work_function_eV": {"r²SCAN": 5.21, "RPBE": 5.02, "PBEsol": 5.3}, "work_function_with_the_species_in_r²SCAN_eV": 3.44}, "lines": [{"line": "Si 2p3/2", "atom": "Si1", "which_is": "Si in SiH(NMe2)3, bonded to H and 3 N", "atoms_like_it_with_itself": 1, "bond_lengths_ang": {"H": [1.68], "N": [1.7, 1.7, 1.7]}, "height_over_the_clean_face's_outermost_heavy_atom_ang": 1.9, "binding_energy_eV": {"r²SCAN": 101.4, "RPBE": 101.35, "PBEsol": 101.3}, "shifts": [{"from": "free SiH(NMe2)3's Si bonded to H and 3 N", "eV": {"r²SCAN": 0.45, "RPBE": 0.3, "PBEsol": 0.52}, "initial-state_part_in_r²SCAN_eV": 2.83, "final-state_part_in_r²SCAN_eV": -2.38}], "in_r²SCAN": {"bader_charge_without_and_with_the_hole_e": [2.91, 2.44], "species'_gain_of_bader_electrons_with_the_hole": 0.64, "correction_for_the_hole's_images_already_included_eV": -0.03}}, {"line": "N 1s", "atom": "N2", "which_is": "N in SiH(NMe2)3, bonded to 2 C and Si", "atoms_like_it_with_itself": 3, "bond_lengths_ang": {"C": [1.44, 1.46], "Si": [1.7]}, "height_over_the_clean_face's_outermost_heavy_atom_ang": 2.3, "binding_energy_eV": {"r²SCAN": 398.99, "RPBE": 399.0, "PBEsol": 399.08}, "shifts": [{"from": "free SiH(NMe2)3's N bonded to 2 C and Si", "eV": {"r²SCAN": 0.46, "RPBE": 0.32, "PBEsol": 0.47}, "initial-state_part_in_r²SCAN_eV": 2.48, "final-state_part_in_r²SCAN_eV": -2.02}], "in_r²SCAN": {"bader_charge_without_and_with_the_hole_e": [-1.57, -1.34], "species'_gain_of_bader_electrons_with_the_hole": 0.5, "correction_for_the_hole's_images_already_included_eV": -0.08}}, {"line": "C 1s", "atom": "C3", "which_is": "C in SiH(NMe2)3, bonded to 3 H and N", "atoms_like_it_with_itself": 6, "bond_lengths_ang": {"H": [1.09, 1.09, 1.1], "N": [1.46]}, "height_over_the_clean_face's_outermost_heavy_atom_ang": 3.0, "doubt": "With a hole in every cell the work function is under 2 eV, so the species probably draws too many electrons. In one such test, putting the holes twice as far apart cut those by 30%, and the line by 0.11 eV.", "binding_energy_eV": {"r²SCAN": 286.17, "RPBE": 286.22, "PBEsol": 286.11}, "shifts": [{"from": "free SiH(NMe2)3's C bonded to 3 H and N", "eV": {"r²SCAN": 0.25, "RPBE": 0.19, "PBEsol": 0.3}, "initial-state_part_in_r²SCAN_eV": 1.79, "final-state_part_in_r²SCAN_eV": -1.54}], "in_r²SCAN": {"bader_charge_without_and_with_the_hole_e": [0.38, -0.73], "species'_gain_of_bader_electrons_with_the_hole": 0.45, "range_of_the_like_atoms'_initial-state_shifts_from_this_one_eV": [0.0, 0.3], "correction_for_the_hole's_images_already_included_eV": -0.17}}, {"line": "Ru 3d5/2", "atom": "Ru4", "which_is": "surface Ru bonded to O, H and 9 Ru", "atoms_like_it_with_itself": 3, "bond_lengths_ang": {"O": [2.02], "H": [2.03], "Ru": "2.58 to 2.83"}, "height_over_the_clean_face's_outermost_heavy_atom_ang": -1.2, "binding_energy_eV": {"r²SCAN": 279.94, "RPBE": 279.94, "PBEsol": 279.95}, "shifts": [{"from": "the substrate's own line", "eV": {"r²SCAN": -0.05, "RPBE": -0.06, "PBEsol": -0.04}, "initial-state_part_in_r²SCAN_eV": 0.05, "final-state_part_in_r²SCAN_eV": -0.1}], "in_r²SCAN": {"bader_charge_without_and_with_the_hole_e": [0.24, -0.07], "correction_for_the_hole's_images_already_included_eV": 0.0}}], "agreement_of_the_functionals": {"shifts_whose_sign_they_agree_on": 3, "shifts_whose_sign_they_disagree_on": 0, "other_shifts_within_0.1_eV_of_zero_in_one_or_more": 1, "their_mean_span": "0.12 eV, or 41% of the shifts' mean size"}, "clean_face's_top_atoms'_binding_energies_in_r²SCAN_eV": ["Ru bonded to O and 9 Ru, 1.1 Å deep: 280.10", "Ru bonded to 9 Ru, 1.2 Å deep: 279.49", "Ru bonded to 12 Ru, 3.2 Å deep: 280.20"], "structure": {"about": "In Å, with z along the outward normal. The atoms with lines are numbered, and the rest of the species and the slab's nearest atoms follow.", "cell_ang": [[10.788, 0.0, 0.0], [-5.394, 9.343, 0.0], [0.0, 0.0, 22.0]], "atoms": ["Si1 0.00 0.00 0.00", "N2 -1.59 -0.40 0.47", "C3 0.78 -2.41 1.15", "Ru4 1.32 0.76 -3.03", "H 0.01 -0.01 -1.68", "C 2.45 -1.20 -0.12", "N 1.14 -1.17 0.47", "H 3.19 -1.60 0.58", "H 2.77 -0.21 -0.44", "H 2.49 -1.91 -1.00", "H -0.21 -2.33 1.60", "H 1.50 -2.61 1.95", "H 0.79 -3.26 0.46", "C -2.26 -1.53 -0.13", "C -2.49 0.53 1.14", "H -1.56 -2.30 -0.45", "H -2.89 -1.21 -1.01", "H -2.98 -1.97 0.57", "H -3.22 0.95 0.44", "H -1.92 1.34 1.59", "H -3.02 0.00 1.94", "C 1.70 1.89 1.15", "N 0.45 1.57 0.47", "C -0.19 2.72 -0.13", "H 2.12 0.99 1.60", "H 1.51 2.61 1.94", "H 2.43 2.31 0.45", "H 0.41 3.11 -1.01", "H -1.20 2.50 -0.45", "H -0.21 3.56 0.57", "Ru -1.30 0.75 -3.03", "O 2.75 1.57 -1.86", "Ru 0.01 -1.52 -3.03", "Ru 0.01 3.12 -3.10", "Ru -2.70 -1.56 -3.10", "Ru 2.71 -1.56 -3.10", "O 8.07 1.57 -1.86", "O -5.38 6.18 -1.86", "Ru 0.01 1.52 -5.12", "Ru 1.33 -0.77 -5.12", "Ru 2.70 1.55 -5.14", "Ru 2.71 3.20 -3.02", "Ru 4.14 0.73 -3.02", "Ru 6.66 0.74 -3.02", "Ru -2.70 3.21 -3.02", "Ru -3.96 5.39 -3.01", "Ru 3.97 5.39 -3.02", "Ru 5.40 -1.48 -3.01", "Ru 1.43 5.40 -3.01", "Ru -1.41 5.40 -3.01", "O 0.01 6.22 -1.85"]}, "run_times": ["the ground state of a slab in VASP, in PBEsol and then RPBE and then r²SCAN (97 atoms): 2,002 s on 16 vCPUs (AMD EPYC).", "a core hole of a slab in VASP, in PBEsol and then RPBE and then r²SCAN, 4 runs (97 atoms): 1,420 to 3,193 s each on 16 vCPUs (AMD EPYC)."]}